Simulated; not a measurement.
{"formula": "K2BeSe2", "space_group": "Ibam", "property": "band gap", "method": {"name": "HSE06, without phonons or spin–orbit coupling, but for the values that name the coupling", "program": "dft", "known_error": "In our tests on 150 semiconductors to which it gave 1 to 4 eV, HSE06 missed the measured gap by 0.3 eV on average, and was up to about 1 eV too narrow in ionic ones."}, "notes": ["Coordinates of k are in the reciprocal axes of the conventional cell."], "structure": {"cell": {"a": 6.723, "b": 12.859, "c": 6.053}, "sites": [["K", "8j", 0.1708, 0.355, 0], ["Be", "4a", 0, 0, 0.25], ["Se", "8j", 0.1755, 0.0976, 0]], "relaxed_in": "r²SCAN+rVV10", "starting_structure": "a calculated one, made by putting other elements into a structure from the Materials Project or the Crystallography Open Database and relaxing it with the learned potential PET-OMat"}, "values": {"band_gap_eV": 3.77, "gap_type": "indirect", "valence_top_at": "zone-boundary point k = (0, 1, 0)", "conduction_bottom_at": "Γ", "least_direct_gap_eV": 3.98, "least_direct_gap_at": "Γ", "band_gap_with_spin_orbit_eV": 3.76}, "ground_state": {"method": "r²SCAN+rVV10", "program": "dft", "energy_above_hull_meV_per_atom": 0, "band_gap_eV": 3.31, "magnetic_order": "none"}, "notes_on_the_results": {"notes": ["The gap with spin–orbit coupling is HSE06's, less the 0.01 eV that the coupling takes from the gap in r²SCAN on this structure."]}, "run_times": {"this_property": ["HSE06 single point with band energies (10 atoms, 3×3×3 k-mesh, bands at 7 k-points): 14 s on 16 vCPUs (Intel Xeon 6975P-C).", "r²SCAN single point, 2 runs (10 atoms): 8 s (32 k-points) and 16 s (147 k-points) on 4 vCPUs (Intel Xeon).", "r²SCAN single point with band energies, 2 runs (10 atoms, 32 k-points): 7 s (bands at 8 k-points) and 18 s (bands at 63 k-points) on 4 vCPUs (Intel Xeon).", "r²SCAN+SOC single point with band energies (10 atoms, 32 k-points, with a search for the band edges over many further k-points): 18 s on 16 vCPUs (Intel Xeon).", "Together these used 12 vCPU-minutes.", "Of these, the runs added for a study of the band edges with spin–orbit coupling (methods run: r²SCAN, r²SCAN+SOC) used 8.1 vCPU-minutes.", "A calculation may also rest on runs that weren't added for it."]}}